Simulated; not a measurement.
{"formula": "FeSb2", "space_group": "I4/mcm", "property": "optical response and colour of a metal", "method": {"name": "r²SCAN", "program": "dft", "known_error": "In our tests on 21 metals, its reflectance near 633 nm missed the measured one by 4 percentage points in the median, but by 19 to 28 in copper, TiN and AuAl₂, and in an earlier test by 38 in VN."}, "notes": ["The spectrum is that of independent particles, without local fields or spin–orbit coupling. The free electrons' damping isn't calculated, but taken as 0.1 eV. The transitions between bands are smeared by 0.1 eV, and their lifetimes, which would smooth peaks and dips, are left out.", "A reflectance is a flat surface's at normal incidence, and the colour is that of its mirror reflection in daylight. They and ε are means over polarisations. The film is free-standing and has that mean ε, and the sunlight is AM1.5G. The sphere is far smaller than the wavelength, and a value for a range is a mean over photon energy. The dip is the lowest clear local minimum from 390 to 750 nm, and its place is only rough.", "These are the figures of the magnetic order that is given, and can change much with that order. The plasma energy and colour can be far off if the moments are false.", "The lowest plasmon is taken as the first energy at which ε₁ rises through zero with an ε₂ under 2, or under 5 if that zero is sharp. The strongest peak of energy loss can lie far higher. Over 8 eV ε₁ often grazes zero, so the plasmon can be many eV wide, and another zero could have counted. Its energy hasn't been tested against measurement.", "The remaining notes are on the crystal's structure and ground state.", "A real form can lie above another if it is made at high pressure or temperature. DFT can also misrank two forms, as r²SCAN puts rutile above anatase, and hcp Co above bcc.", "r²SCAN puts the magnetic metals Cr, Fe and Co too low in energy beside many of their compounds, so one that has been made can seem unstable, most of all where that element is among its competing phases.", "r²SCAN can give a metal moments that are too large, or that the real one lacks, and can choose the wrong order."], "caution": "The crystal's structure or ground state is in some doubt; see the notes after the results.", "values": {"unscreened_plasma_energy_of_free_electrons_eV": 5.2, "least_unscreened_plasma_energy_over_polarisations_eV": 4.95, "polarisation_of_plasmon_and_onset": "along c", "lowest_plasmon_eV": 17.18, "interband_onset_eV": null, "reflectance_percent": {"450 nm": 61, "550 nm": 62, "633 nm": 65, "650 nm": 65}, "permittivity_at_633_nm": {"ε1": -5.0, "ε2": 36}, "dip_in_reflectance": {"wavelength_nm": 480, "reflectance_percent": 60}, "interband_ε2": {"0.5 eV": 72, "0.75 eV": 71, "1 eV": 49, "1.25 eV": 38, "1.5 eV": 33, "2 eV": 34, "3 eV": 26, "5 eV": 9.8}, "plasmonic_quality_−ε1/ε2_at_633_nm": 0.14, "colour_CIELAB": {"L*": 83, "a*": 2, "b*": 1, "C*": 3}, "sunlight_absorbed_by_an_opaque_piece_percent": 34, "daylight_through_a_10_nm_film_percent": 14, "width_of_hyperbolic_range_eV": 0.0, "absorption_of_a_small_sphere_in_water_um2_per_um3": {"400 to 700 nm": 9.2, "700 to 1350 nm": 3.6}, "mean_interband_ε2_from_800_to_2500_nm": 52}, "structure": {"cell": {"a": 6.646, "c": 5.581}, "sites": [["Fe", "4a", 0, 0, 0.25], ["Sb", "8h", 0.1577, 0.6577, 0]], "relaxed_in": "r²SCAN", "starting_structure": "a calculated one from the Materials Project"}, "ground_state": {"method": "r²SCAN", "program": "dft", "energy_above_hull_meV_per_atom": 247, "magnetic_order": "ferromagnetic"}, "notes_on_the_results": {"notes": ["The free electrons' plasma energy is 5.20 eV (4.9 across c and 5.7 along c). The plasmon is given for light polarised along c, where the crystal conducts best. With the transitions between bands, the lowest plasmon lies at 17.18 eV, where that polarisation's ε₁ rises through zero and ε₂, with the free electrons' part, is 0.34.", "For light polarised along c, the ε₂ of the transitions between bands is already over 1 at 0.3 eV, the lowest energy that is looked at, so no onset is given. A clear window, in which it stays under 1 just above the plasmon, is looked for only where the plasmon lies under 5 eV.", "The absorption of a small sphere of it in water has no strong, clear peak between 0.5 and 5 eV, but rises to 41 μm² per μm³ by 5 eV. The sphere's plasmon needs ε₁ near −3.5 and a small ε₂.", "From 1.45 eV to 1.89 eV, ε₁ is negative for one polarisation and positive for another. But to count as hyperbolic it has to be larger in size than ε₂ in both, and no such range is 0.05 eV wide. Within that stretch it comes nearest at 1.68 eV, where ε is 7.3 + 36i across c and −9.4 + 32i along c.", "The remaining notes are on the crystal's structure and ground state.", "Another structure of this formula, a measured one (COD 9012543) in space group Pnnm, lies 171 meV per atom below the crystal."]}, "run_times": {"this_property": ["r²SCAN single point with independent-particle optics (6 atoms, 9×9×9 k-mesh, 46 empty bands, spin-polarised): 20 min on 4 vCPUs (AMD EPYC)."]}}